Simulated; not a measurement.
{"formula": "TlClO4", "space_group": "Pnma", "property": "large polarons", "method": {"name": "r²SCAN, by Fröhlich's model and Feynman's solution of it, from the band masses, the Born charges and the vibrations at Γ", "program": "dft", "known_error": "In our tests on six simple semiconductors and halides, the electrons' coupling lay within 20% of the value that follows from measurements in five (listed by Devreese, arXiv:cond-mat/0004497) and was half of it in CuCl (whose measured phonon we took from memory), and holes, edges of d or f bands and compounds of Pb, Bi or Po weren't tested."}, "notes": ["Spin–orbit coupling is left out. Where an edge is made of the levels of Tl, other than s levels, it can change that carrier's mass severalfold, and the other values change with the mass.", "Masses are in electron masses, at the polar phonons' energy from each band edge, and α is the Fröhlich coupling. The model leaves out short-range forces, which can trap a carrier whatever its α.", "Here k is in the reciprocal vectors of the cell that is given.", "The remaining notes are on the crystal's structure and ground state.", "The gap in r²SCAN is typically 20 to 30% too narrow, by our tests.", "With spin–orbit coupling a gap in r²SCAN is usually too narrow, so it needn't be nearer the real one than the gap without."], "caution": "Some of these results are doubtful; see the notes after them.", "structure": {"cell": {"a": 9.28, "b": 5.77, "c": 7.476}, "sites": [["Tl", "4c", 0.1782, 0.25, 0.1673], ["Cl", "4c", 0.0723, 0.25, 0.6901], ["O", "4c", 0.192, 0.25, 0.5652], ["O", "4c", 0.4369, 0.25, 0.9041], ["O", "8d", 0.0822, 0.045, 0.8035]], "relaxed_in": "r²SCAN", "starting_structure": "a calculated one from the Materials Cloud three-dimensional crystals database, as copied in the data set Massive Atomic Diversity"}, "values": {"electron_frohlich_coupling": 6.52, "electron_polaron_binding_meV": null, "electron_polaron_mass_m_e": null, "hole_frohlich_coupling": 12.2, "hole_polaron_binding_meV": null, "hole_polaron_mass_m_e": null, "mean_longitudinal_polar_phonon_meV": 20}, "ground_state": {"method": "r²SCAN", "program": "dft", "energy_above_hull_meV_per_atom": 104, "magnetic_order": "none"}, "notes_on_the_results": {"notes": ["ε∞ is 2.75 and ε₀ is 10.5, and 1/ε∞ − 1/ε₀, as a mean over directions, is 0.268. The longitudinal polar modes that screen most lie between 9 and 140 meV. One mean stands for them only roughly.", "Electrons, at the zone-boundary point k = (0, 0.5, 0.5): the conductivity mass is 0.71, and α uses ⟨√m⟩² = 0.72, over 2 bands. Summed over the polar modes, α is 6.52, and with a mean phonon of 21 meV the length √(ħ/2mω) is 16.1 Å. The polaron is bound by 152 meV, and its mass is 7.4. The bands' mixing, which is left out, would make the polaron heavier. The polaron's binding and mass count as no value, since so strongly coupled a carrier may well trap itself and hop, which a large polaron's model doesn't describe. Another valley at a point near k = (0, 0, 0.3), 0.15 eV further from the gap, is left out.", "Holes, at Γ: the conductivity mass is 2.0, and α uses ⟨√m⟩² = 2.5. Summed over the polar modes, α is 12.21, and with a mean phonon of 21 meV the length √(ħ/2mω) is 8.6 Å. The polaron is bound by 385 meV, and its mass is 3900. With the band's anisotropy, the coupling is taken to add to the polaron's mass as α = 18.39 would in a round band. By direction and band, the masses run from about 1.2 to 23 or more, so one mass stands for them only roughly. The polaron's binding and mass count as no value, since so strongly coupled a carrier may well trap itself and hop, which a large polaron's model doesn't describe.", "The remaining notes are on the crystal's structure and ground state.", "Learned potentials relaxed some other structures of this formula and put them higher, and DFT didn't calculate them, so one may still be lower."]}, "run_times": {"this_property": ["r²SCAN DFPT Γ-point phonons, permittivity and Born charges with their ground state (24 atoms, 24 k-points, further k-points of its own for the field's response): 72 s on 16 vCPUs (Intel Xeon).", "r²SCAN single point with band energies, 2 runs (24 atoms, 24 k-points, bands at 56 k-points): 12 to 18 s each on 16 vCPUs (Intel Xeon).", "r²SCAN single point with band energies, 3 runs (24 atoms, 24 k-points, bands at 7 k-points): 19 to 22 s each on 4 vCPUs (Intel Xeon), summing to 63 s.", "Together these used 31 vCPU-minutes."]}}